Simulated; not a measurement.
{"formula": "ZrCoPtZn", "space_group": "F-43m", "property": "orbital make-up of the electronic states", "method": {"name": "r²SCAN, with Löwdin's projections of the states", "program": "our DFT code", "known_error": "In our tests on 61 crystals, our DFT code and VASP agreed within 0.05 eV on a centre and 1 point on a share nine times in ten, but another choice of orbitals often changes a share by 10 to 60% of itself, and typically moves a centre by 0.1 eV, or by 0.3 for an early metal's d and 0.7 for a metal's p."}, "notes": ["Our DFT code projects the states on free atoms' orbitals, made orthogonal by Löwdin's method, and our own script averages over energy, so counts and shares are approximate.", "A shell's centre is the mean energy of the middle 80% of its filled states, over all its element's atoms, and its marks are the means around their 10% and 90% points. Its count includes its share of the bonds, so a formally empty shell has one too.", "In our tests against measurement (in arXiv:1505.05245 and arXiv:2007.11150), r²SCAN put the d states of Zn and Cd 1.6 to 3.2 eV too high.", "Energies are from the Fermi level, and states are counted down to −12 eV, or −17 for Zr 4d and Zn 3d. A shell may have gaps between its marks, so its centre is a mean and needn't be a level. Weight in a distant band can pull a mark far out, and the centre too.", "Densities of states are of both spins, and are converged to about 5%, except beside narrow peaks and in dips. Those at the Fermi level are averaged over about 0.1 eV, so beside a steep edge they take in its tail.", "The rest of the states lies in shells that aren't named, such as most elements' outer s, or in no orbital, as between the atoms. Most metals' empty p shells aren't projected on, so their neighbours' counts and shares take in part of that weight.", "These states are calculated without spin–orbit coupling, which would split Pt 5d.", "The remaining notes are on the crystal's structure and ground state.", "r²SCAN puts the magnetic metals Cr, Fe and Co too low in energy beside many of their compounds, so one that has been made can seem unstable, most of all where that element is among its competing phases.", "r²SCAN can give a metal moments that are too large, or that the real one lacks, and can choose the wrong order."], "values": {"filled_shells": {"Zr 4d": {"electrons_per_atom": 3.3, "centre_eV": -2.81, "lower_mark_eV": -5.8, "upper_mark_eV": -0.6}, "Co 3d": {"electrons_per_atom": 7.8, "centre_eV": -2.08, "lower_mark_eV": -3.8, "upper_mark_eV": -0.9}, "Pt 5d": {"electrons_per_atom": 9.0, "centre_eV": -3.98, "lower_mark_eV": -5.6, "upper_mark_eV": -2.4}, "Zn 3d": {"electrons_per_atom": 10.0, "centre_eV": -7.16, "lower_mark_eV": -7.3, "upper_mark_eV": -6.5}}, "states_at_the_fermi_level_per_eV_per_atom": 0.31, "mean_states_per_eV_per_atom_in_ranges_from_the_fermi_level": {"−1.5 to 0 eV": 0.83, "−0.3 to 0 eV": 0.33, "0 to 0.3 eV": 0.29, "0 to 1.5 eV": 0.41}, "shares_at_the_fermi_level_percent": {"Zr 4d": 41, "Co 3d": 18, "Pt 5d": 12, "Zn 3d": 1, "the rest": 29}, "states_at_the_fermi_level_per_eV_per_atom_of_its_element": {"Zr 4d": 0.51, "Co 3d": 0.22, "Pt 5d": 0.15, "Zn 3d": 0.008}}, "structure": {"cell": {"a": 6.27}, "sites": [["Zr", "4a", 0, 0, 0], ["Co", "4c", 0.25, 0.25, 0.25], ["Pt", "4d", 0.75, 0.75, 0.75], ["Zn", "4b", 0.5, 0.5, 0.5]], "relaxed_in": "r²SCAN", "starting_structure": "a calculated one from the Open Quantum Materials Database"}, "ground_state": {"method": "r²SCAN", "program": "our DFT code", "energy_above_hull_meV_per_atom": 58, "magnetic_order": "antiferromagnetic"}, "notes_on_the_results": {"notes": ["Within 1.5 eV of the Fermi level the density of states, per eV and atom and averaged over about 0.1 eV, is highest (1.64) at −1.40 eV. It stays above half of that from −1.68 to −0.63 eV, which reaches beyond those 1.5 eV. Within 1.5 eV of the Fermi level it is lowest (0.27) at +0.90 eV."]}, "run_times": {"this_property": ["Our DFT code, r²SCAN single point with density of states (8 atoms, 384 k-points, 2,475-point k-mesh for the density of states, spin-polarised): 29 s on 16 vCPUs (AMD EPYC)."]}}